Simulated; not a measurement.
{"formula": "Mn3IrN", "space_group": "Pm-3m", "property": "electric field gradients and quadrupole couplings", "method": {"name": "r²SCAN", "program": "dft", "known_error": "In our tests on 74 crystals, none a known magnet or with a U, 83 quadrupole couplings lay typically 10% from the measured ones, but small ones can be far off, and in four salts with nearly degenerate d orbitals Fe's Mössbauer splittings were mostly 1.6 to 3 times too large."}, "notes": ["The gradients are for atoms at rest. Vzz is the tensor's principal value of largest size. A coupling is the size of eQVzz/h, for the isotope's tabulated quadrupole moment Q (Stone, IAEA, INDC(NDS)-0833, 2021).", "Spin–orbit coupling is left out, which can move the gradients at and beside Ir. In our tests it moved some heavy elements' by next to nothing, and Bi's in Bi₂Se₃ by over half.", "The remaining notes are on the crystal's structure and ground state.", "r²SCAN can give a metal moments that are too large, or that the real one lacks, and can choose the wrong order.", "r²SCAN's large moments on Mn made several metals' volumes over 5% too large in our tests."], "caution": "Some of these results are doubtful; see the notes after them.", "structure": {"cell": {"a": 3.93}, "sites": [["Mn", "3c", 0, 0.5, 0.5], ["Ir", "1a", 0, 0, 0], ["N", "1b", 0.5, 0.5, 0.5]], "relaxed_in": "r²SCAN", "starting_structure": "a measured one from the Crystallography Open Database"}, "values": {"sites": {"Mn": {"Vzz_1e21_V_per_m2": -3.7, "asymmetry": 0.0, "Vzz_axis": "along ⟨100⟩ (towards a neighbouring N)", "isotope": "55Mn", "quadrupole_coupling_size_MHz": 29.5, "highest_NQR_line_MHz": 8.85}, "Ir": {"Vzz_1e21_V_per_m2": null}, "N": {"Vzz_1e21_V_per_m2": -0.12, "asymmetry": 0.0, "isotope": "14N", "quadrupole_coupling_size_MHz": 0.061, "highest_NQR_line_MHz": 0.046}}}, "ground_state": {"method": "r²SCAN", "program": "dft", "energy_above_hull_meV_per_atom": 2, "magnetic_order": "antiferromagnetic"}, "notes_on_the_results": {"notes": ["In 10²¹ V/m², Vzz comes out as −4.2 (asymmetry 0.00) at Ir. That isn't given as a value, since this run lacks the harder PAW data that we use for that element.", "By Löwdin's projections, Mn's d orbitals hold 5.55 electrons, and dxy + dx²−y² − (dxz + dyz)/2 − dz² is +0.18, with z along the axis of Vzz. These counts move charge from anions to cations, so they compare only between sites with like neighbours, and to about 0.03 electron. A positive imbalance makes Vzz more positive, but uneven p orbitals, which aren't counted, often outweigh it.", "At N, a coarser mesh of k-points may change the gradient by up to a quarter, or by 0.04 × 10²¹ V/m² where it is small.", "The gradients are those of the magnetic state, whose order, uneven filling of the orbitals or slight distortion can give a site a gradient or an asymmetry that the structure's symmetry forbids. Where it makes a site's atoms differ, the largest is given. Vzz runs from −3.70 to −3.21 at Mn. An NQR line leaves out the hyperfine field of that order, which would split it.", "The remaining notes are on the crystal's structure and ground state.", "In its magnetic order, a distortion strains the crystal by up to 1.2% and shifts atoms by up to 0.05 Å, which is averaged out in the structure that is given."]}, "run_times": {"this_property": ["r²SCAN single point with electric field gradients, 2 runs (10 atoms, spin-polarised): 21 s (1,536 k-points) and 40 s (3,150 k-points) on 16 vCPUs (AMD EPYC).", "r²SCAN single point (10 atoms, 810 k-points, spin-polarised): 22 s on 16 vCPUs (AMD EPYC).", "Together these used 22 vCPU-minutes."]}}